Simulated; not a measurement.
{"formula": "Na6Hf2O7", "space_group": "P-1", "property": "band gap under pressure", "method": {"name": "r²SCAN, from cells of slightly less and more volume with the shape and atoms relaxed, at 0 K", "program": "dft", "known_error": "In our tests of r²SCAN on nine mostly stiff crystals without moments, the gap's dE/d ln V was on average 1.0 eV from the measured one and its dE/dP 7 meV per GPa, though a soft crystal's error per GPa can be many times that."}, "notes": ["The slopes leave out spin–orbit coupling, which can change them.", "The remaining notes are on the crystal's structure and ground state.", "The gap in r²SCAN is typically 20 to 30% too narrow, by our tests."], "values": {"gap_slope_with_pressure_meV_per_GPa": 36.4, "gap_slope_with_log_volume_eV": -3.07, "least_direct_gap_slope_with_log_volume_eV": -2.62, "hydrostatic_bulk_modulus_GPa": 84.2}, "structure": {"cell": {"a": 5.571, "b": 5.673, "c": 6.534, "alpha": 87.37, "beta": 73.78, "gamma": 77.11}, "sites": [["Na", "2i", 0.2493, 0.5881, 0.4376], ["Na", "2i", 0.2779, 0.1184, 0.1754], ["Na", "2i", 0.2998, 0.1521, 0.685], ["Hf", "2i", 0.2417, 0.6446, 0.9312], ["O", "1a", 0, 0, 0], ["O", "2i", 0.004, 0.5045, 0.7887], ["O", "2i", 0.4432, 0.7559, 0.6545], ["O", "2i", 0.4813, 0.7022, 0.1111]], "relaxed_in": "r²SCAN", "starting_structure": "a calculated one from the Open Quantum Materials Database"}, "ground_state": {"method": "r²SCAN", "program": "dft", "energy_above_hull_meV_per_atom": 12, "band_gap_eV": 3.45, "band_gap_with_spin_orbit_eV": 3.45, "magnetic_order": "none"}, "notes_on_the_results": {"notes": ["With 2% less and more volume (steps of 0.02 in ln V), and the shape and atoms relaxed, the pressure changes by +1.77 and −1.60 GPa, which is a bulk modulus of 84.2 GPa. Each 1% of volume changes a by 0.29%, b by 0.28% and c by 0.45%, and the angles too.", "The r²SCAN gap changes by +61 meV when squeezed and by −62 meV when stretched, so dE/d ln V is −3.07 eV and dE/dP is 36.4 meV per GPa.", "The least direct gap changes by +50 meV when squeezed and by −54 meV when stretched, so its dE/d ln V is −2.62 eV and its dE/dP is 31.1 meV per GPa."]}, "run_times": {"this_property": ["r²SCAN relaxation in a fixed cell, 9 runs (15 atoms, 240 k-points): from 12 s (3 steps) to 76 s (2 steps) on 16 vCPUs, summing to 4.9 min.", "r²SCAN single point with band energies, 3 runs (15 atoms, 48 k-points): from 7 s to 11 s (both of those: bands at 107 k-points) on 16 vCPUs (Intel Xeon), summing to 26 s.", "Together these used 85 vCPU-minutes."]}}